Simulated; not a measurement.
{"formula": "HgCd3Te4", "space_group": "P-4m2", "property": "infrared spectrum", "method": {"name": "r²SCAN+rVV10, from the harmonic vibrations at Γ and the Born charges, with the response to a field in r²SCAN", "program": "dft", "known_error": "In our tests of r²SCAN on 200 measured infrared and Raman lines of 41 crystals, half of the frequencies were within 1.6% and nine in ten within 7%, soft ones worst, but no intensity was compared with a measurement."}, "notes": ["By symmetry, the optical modes are 3A1, seen in Raman spectra alone; and 4B2 + 7E, seen in both Raman and infrared spectra.", "Only a few kinds of bond are examined in naming a mode's motion, so it may also stretch others.", "The lines are at their harmonic, transverse frequencies. Stability away from Γ wasn't calculated. Intensities are areas, averaged over directions and for a mole of the formula as it's written. A relative one has the largest as 100, and is null where symmetry forbids the line. Brackets give the direction of the field that is absorbed. Only the main shares of the kinetic energy are given.", "The remaining notes are on the crystal's structure and ground state.", "The ground state's two gaps alone don't show whether spin–orbit coupling has inverted the bands.", "Without spin–orbit coupling, a narrow gap in r²SCAN+rVV10 of a compound of Sb, Te, Hg or Tl can be too wide as well as too narrow.", "With spin–orbit coupling a gap in r²SCAN+rVV10 is usually too narrow, unless the bands are inverted, so it needn't be nearer the real one than the gap without."], "caution": "Some of these results are doubtful; see the notes after them.", "values": {"infrared_active_lines": 11, "strongest_line_cm-1": 142, "its_intensity_km_per_mol": 333, "total_intensity_km_per_mol": 1035, "highest_polar_longitudinal_frequency_cm-1": 163, "lines": [{"frequency_cm-1": 21, "symmetry": "E (⊥ c)", "relative_intensity": 1, "raman_active": true, "kinetic_energy": "Hg 54%, Te 28%, Cd 18%"}, {"frequency_cm-1": 31, "symmetry": "E (⊥ c)", "relative_intensity": 0, "raman_active": true, "kinetic_energy": "Cd 56%, Te 43%"}, {"frequency_cm-1": 32, "symmetry": "E (⊥ c)", "relative_intensity": 0, "raman_active": true, "kinetic_energy": "Cd 57%, Te 43%"}, {"frequency_cm-1": 66, "symmetry": "B2 (∥ c)", "relative_intensity": 0, "raman_active": true, "kinetic_energy": "Hg 43%, Te 37%, Cd 20%"}, {"frequency_cm-1": 75, "symmetry": "A1", "relative_intensity": null, "raman_active": true, "kinetic_energy": "Te 52%, Cd 48%"}, {"frequency_cm-1": 113, "symmetry": "B2 (∥ c)", "relative_intensity": 15, "raman_active": true, "kinetic_energy": "Cd 38%, Hg 33%, Te 29%", "motion": "stretches Hg–Te"}, {"frequency_cm-1": 120, "symmetry": "E (⊥ c)", "relative_intensity": 91, "raman_active": true, "kinetic_energy": "Te 70%, Hg 25%", "motion": "stretches Hg–Te"}, {"frequency_cm-1": 130, "symmetry": "A1", "relative_intensity": null, "raman_active": true, "kinetic_energy": "Te 100%"}, {"frequency_cm-1": 136, "symmetry": "B2 (∥ c)", "relative_intensity": 72, "raman_active": true, "kinetic_energy": "Cd 63%, Te 36%", "motion": "stretches Cd–Te"}, {"frequency_cm-1": 142, "symmetry": "E (⊥ c)", "relative_intensity": 100, "raman_active": true, "kinetic_energy": "Te 51%, Cd 48%", "motion": "stretches Cd–Te"}, {"frequency_cm-1": 145, "symmetry": "E (⊥ c)", "relative_intensity": 3, "raman_active": true, "kinetic_energy": "Te 56%, Cd 44%", "motion": "stretches Cd–Te"}, {"frequency_cm-1": 148, "symmetry": "E (⊥ c)", "relative_intensity": 12, "raman_active": true, "kinetic_energy": "Te 60%, Cd 40%", "motion": "stretches Cd–Te"}, {"frequency_cm-1": 151, "symmetry": "B2 (∥ c)", "relative_intensity": 15, "raman_active": true, "kinetic_energy": "Te 50%, Cd 46%", "motion": "stretches Cd–Te"}, {"frequency_cm-1": 157, "symmetry": "A1", "relative_intensity": null, "raman_active": true, "kinetic_energy": "Cd 52%, Te 48%", "motion": "stretches Cd–Te"}]}, "structure": {"cell": {"a": 4.611, "c": 13.03}, "sites": [["Hg", "1a", 0, 0, 0], ["Cd", "1d", 0, 0, 0.5], ["Cd", "2f", 0.5, 0.5, 0.2501], ["Te", "2g", 0, 0.5, 0.1256], ["Te", "2g", 0, 0.5, 0.625]], "relaxed_in": "r²SCAN+rVV10", "starting_structure": "a calculated one from the Alexandria database"}, "ground_state": {"method": "r²SCAN+rVV10", "program": "dft", "energy_above_hull_meV_per_atom": 3, "magnetic_order": "none"}, "notes_on_the_results": {"notes": ["The second strongest line, at 120 cm⁻¹, is 91% as strong as the strongest, so a small error could make them change places.", "The Born charges, as means over directions and each element's atoms, are 2.74 for Hg, 2.27 for Cd and −2.39 for Te.", "Spin–orbit coupling may invert the bands, and these values, which leave it out, could then be far off."]}, "run_times": {"this_property": ["r²SCAN+rVV10 finite-difference Γ-point phonons with their ground state (8 atoms, 128 k-points): 71 s on 16 vCPUs (AMD EPYC).", "r²SCAN DFPT permittivity and Born charges with their ground state (8 atoms, 128 k-points, further k-points of its own for the field's response): 31 s on 16 vCPUs (AMD EPYC).", "Together these used 27 vCPU-minutes."]}}